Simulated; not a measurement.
{"formula": "SrSc4Si5O17", "space_group": "P2_1/m", "property": "band gap", "method": {"name": "HSE06, without phonons or spin–orbit coupling, but for the values that name the coupling", "program": "dft"}, "notes": ["Coordinates of k are in the reciprocal axes of the conventional cell."], "structure": {"cell": {"a": 5.278, "b": 19.255, "c": 6.565, "beta": 106.56}, "sites": [["Sr", "2e", 0.2322, 0.25, 0.2745], ["Sc", "4f", 0.3042, 0.0381, 0.6124], ["Sc", "4f", 0.3581, 0.6601, 0.0384], ["Si", "2e", 0.0633, 0.25, 0.757], ["Si", "4f", 0.198, 0.0635, 0.0907], ["Si", "4f", 0.234, 0.6328, 0.5154], ["O", "2a", 0, 0, 0], ["O", "2e", 0.3638, 0.25, 0.9084], ["O", "2e", 0.8509, 0.25, 0.8932], ["O", "4f", 0.0239, 0.1833, 0.5979], ["O", "4f", 0.0287, 0.1323, 0.1028], ["O", "4f", 0.092, 0.5595, 0.5352], ["O", "4f", 0.3738, 0.0756, 0.9242], ["O", "4f", 0.3861, 0.0357, 0.3189], ["O", "4f", 0.3896, 0.6707, 0.7339], ["O", "4f", 0.4186, 0.6271, 0.3548]], "relaxed_in": "r²SCAN", "starting_structure": "a calculated one from the Materials Project"}, "values": {"band_gap_eV": 6.48, "gap_type": "indirect", "valence_top_at": "zone-boundary point k = (0, 0, 0.5)", "conduction_bottom_at": "zone-boundary point k = (0.5, 0, −0.5)", "least_direct_gap_eV": 6.6, "least_direct_gap_at": "zone-boundary point k = (0.5, 0, −0.5)", "band_gap_with_spin_orbit_eV": 6.48}, "ground_state": {"method": "r²SCAN", "program": "dft", "energy_above_hull_meV_per_atom": 0, "band_gap_eV": 5.04, "magnetic_order": "none"}, "notes_on_the_results": {"notes": ["Spin–orbit coupling doesn't change the gap in r²SCAN on this structure, and so is taken not to change HSE06's."], "on_the_method": {"known_error": "In our tests on 19 crystals other than halides to which it gave over 6 eV, HSE06 missed the measured gap, mostly an edge of absorption, by 0.65 eV on average, and was usually too narrow."}}, "run_times": {"this_property": ["HSE06 single point with band energies (54 atoms, 10 k-points, bands at 6 k-points): 58 s on 16 vCPUs (Intel Xeon).", "r²SCAN+SOC single point with band energies (54 atoms, 20 k-points, with a search for the band edges over many further k-points): 3.1 min on 16 vCPUs (Intel Xeon).", "Together these used 65 vCPU-minutes.", "Of these, the runs added for a study of the band edges with spin–orbit coupling (methods run: r²SCAN+SOC) used 49 vCPU-minutes.", "A calculation may also rest on runs that weren't added for it."]}}